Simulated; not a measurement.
{"formula": "WMo2Se4S2", "space_group": "P3m1", "property": "Raman spectrum", "method": {"name": "harmonic modes at Γ, from force constants by displacements in r²SCAN+rVV10, and Born charges and Raman tensors by perturbation theory in r²SCAN, with Placzek's formula for a powder's areas at 532 nm and 300 K, off resonance", "program": "The DFT code, with our own scripts for the modes, their symmetries and their areas", "known_error": "In our tests on 40 insulators, half of 110 measured Raman lines were met within 1.4%, and nine in ten within 7%; the line of largest area was the one that is measured strongest in 8 of 10 crystals (whose spectra we took from memory), and no efficiency was set against a measured one."}, "notes": ["Strongest means of largest area. Widths aren't calculated, and a narrow line may stand taller.", "Only a few kinds of bond are examined in naming a mode's motion, so it may also stretch others.", "Polar modes are given at their transverse frequencies, with only the Raman area that is scattered within about 15 cm⁻¹ of those. Their longitudinal and oblique waves scatter at other frequencies, and are left out of the lines, the total and the shares.", "Stability away from Γ wasn't calculated.", "The values leave out spin–orbit coupling."], "caution": "Some of these results are doubtful; see the notes after them.", "structure": {"cell": {"a": 3.255, "c": 19.965}, "sites": [["W", "1a", 0, 0, 0], ["Mo", "1a", 0, 0, 0.3498], ["Mo", "1b", "1/3", "2/3", 0.6801], ["Se", "1a", 0, 0, 0.5962], ["Se", "1a", 0, 0, 0.7639], ["Se", "1b", "1/3", "2/3", 0.2659], ["Se", "1b", "1/3", "2/3", 0.4337], ["S", "1b", "1/3", "2/3", 0.0769], ["S", "1b", "1/3", "2/3", 0.9231]], "relaxed_in": "r²SCAN+rVV10", "starting_structure": "a calculated one from the Alexandria database"}, "values": {"lines_allowed_by_symmetry": 16, "strongest_line_cm-1": 248, "strongest_line_percent_of_area": 54, "strongest_line_efficiency_1e-9_per_cm_per_sr": 2300, "total_efficiency_1e-9_per_cm_per_sr": 4200, "lines": [{"frequency_cm-1": 5, "symmetry": "E", "area_percent_of_strongest": null, "kinetic_energy_and_motion": "W 38%, Se 30%, Mo 18%"}, {"frequency_cm-1": 22, "symmetry": "E", "area_percent_of_strongest": null, "kinetic_energy_and_motion": "Se 52%, Mo 32%"}, {"frequency_cm-1": 33, "symmetry": "A1", "area_percent_of_strongest": null, "kinetic_energy_and_motion": "W 36%, Se 32%, Mo 20%"}, {"frequency_cm-1": 37, "symmetry": "A1", "area_percent_of_strongest": null, "kinetic_energy_and_motion": "Se 50%, Mo 31%"}, {"frequency_cm-1": 170, "symmetry": "E", "area_percent_of_strongest": "<1", "kinetic_energy_and_motion": "Se 100%"}, {"frequency_cm-1": 171, "symmetry": "E", "area_percent_of_strongest": "<1", "kinetic_energy_and_motion": "Se 100%"}, {"frequency_cm-1": 245, "symmetry": "A1", "area_percent_of_strongest": 1, "kinetic_energy_and_motion": "Se 100%; stretches Mo–Se"}, {"frequency_cm-1": 248, "symmetry": "A1", "area_percent_of_strongest": 100, "kinetic_energy_and_motion": "Se 100%; stretches Mo–Se"}, {"frequency_cm-1": 287, "symmetry": "E", "area_percent_of_strongest": "<1", "kinetic_energy_and_motion": "S 100%; stretches W–S"}, {"frequency_cm-1": 291, "symmetry": "E", "area_percent_of_strongest": 15, "kinetic_energy_and_motion": "Mo 62%, Se 38%; stretches Mo–Se"}, {"frequency_cm-1": 291, "symmetry": "E", "area_percent_of_strongest": 5, "kinetic_energy_and_motion": "Mo 62%, Se 38%; stretches Mo–Se"}, {"frequency_cm-1": 342, "symmetry": "E", "area_percent_of_strongest": 45, "kinetic_energy_and_motion": "S 74%, W 26%; stretches W–S"}, {"frequency_cm-1": 358, "symmetry": "A1", "area_percent_of_strongest": "<1", "kinetic_energy_and_motion": "Mo 62%, Se 38%; stretches Mo–Se"}, {"frequency_cm-1": 359, "symmetry": "A1", "area_percent_of_strongest": "<1", "kinetic_energy_and_motion": "Mo 62%, Se 38%; stretches Mo–Se"}, {"frequency_cm-1": 418, "symmetry": "A1", "area_percent_of_strongest": 17, "kinetic_energy_and_motion": "S 100%; stretches W–S"}, {"frequency_cm-1": 425, "symmetry": "A1", "area_percent_of_strongest": "<1", "kinetic_energy_and_motion": "S 75%, W 25%; stretches W–S"}], "optical_modes_by_where_symmetry_allows_them": {"Raman and infrared": "8A1 + 8E"}, "mean_electronic_permittivity": 11.58}, "ground_state": {"method": "r²SCAN+rVV10", "program": "dft", "energy_above_hull_meV_per_atom": 21, "magnetic_order": "none"}, "notes_on_the_results": {"notes": ["Its lines under 50 cm⁻¹ aren't counted among the strongest, in the shares or in the efficiencies. They lie close to the laser's own line, and their areas go nearly as the inverse square of an unsure frequency. As calculated, and in percent of the strongest line above 50 cm⁻¹, those areas are 68 at 5, 10 at 22, 5 at 33 and under 1 at 37 cm⁻¹.", "In the vibration at 248 cm⁻¹, with the largest move of an atom taken as 0.1 Å, the first-order changes of length include +0.05 to +0.07 Å for Mo–Se (2.52 Å long).", "For the three strongest lines above 50 cm⁻¹, the sites with at least 15% of the kinetic energy are: Se1 (31%), Se2 (30%), Se4 (20%) and Se3 (19%) in the A1 line at 248 cm⁻¹; S2 (37%), S1 (37%) and W (26%) in the E line at 342 cm⁻¹; S2 (53%) and S1 (47%) in the A1 line at 418 cm⁻¹. An element's sites are numbered in the structure's order.", "With a least direct gap of only 1.04 eV in r²SCAN+rVV10, the Raman strengths are rough, and in our test a gap of 1.2 eV gave ZnO the wrong strongest line. They grow fast as a gap narrows, so any error in the gap shows in them, and a laser of 2.33 eV that is near the real gap, or above it, gives other strengths, by resonance.", "The lowest frequency is too near zero to tell whether the crystal would distort, since for such a vibration a real one under 20 cm⁻¹ can't be told from an imaginary one.", "The remaining notes are on the crystal's structure and ground state.", "In a separate calculation of its elastic constants at 0 K, a strain lowered the structure's energy, so it came out mechanically unstable. These values are for it undistorted.", "At its size, the gap in r²SCAN+rVV10 is typically 20 to 40% too narrow, by our tests, and can be under half the real one."]}, "run_times": {"this_property": ["r²SCAN+rVV10 finite-difference Γ-point phonons with their ground state (9 atoms, 144 k-points): 86 s on 16 vCPUs (AMD EPYC).", "r²SCAN DFPT permittivity and Born charges with their ground state (9 atoms, 144 k-points, further k-points of its own for the field's response): 30 s on 16 vCPUs (AMD EPYC).", "r²SCAN DFPT Raman tensors and χ⁽²⁾ with their ground state (9 atoms, 98 k-points, 338-point k-mesh for the density and further k-points of its own for the field's response): 2.3 min on 16 vCPUs (AMD EPYC).", "Together these used 67 vCPU-minutes."]}}